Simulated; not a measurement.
{"formula": "TeO2", "space_group": "Pbca", "property": "point defect", "of": {"defect": "Al on Te's site"}, "method": {"name": "r²SCAN+rVV10 supercell at one k-point, searched from several starting structures in PBEsol, corrected for its size, and set against HSE06's band edges", "program": "VASP 6.6.1, with our DFT code for the band edges and the permittivity, and pydefect 0.10.1 for the correction", "known_error": "Twenty-four acceptors' levels were 0.26 eV from measured ones on average, and mostly too deep, and localised holes were up to 0.8 eV too deep; formation energies were 0.5 eV off for Schottky and Frenkel pairs, nearly all in halides, and a like calculation of neutral oxygen vacancies was 0.8 eV off."}, "notes": ["Charges from −1 to −3 were calculated, in a supercell of 96 atoms whose images lie 11.2 Å apart. There, at one mean-value k-point, away from Γ, VASP relaxed six defect structures with PBEsol, and then, with r²SCAN+rVV10, the best at each charge that the defect held. A relaxation stops, often at its first step in the second functional, once it is predicted to gain under 4 meV more in the first or 8 meV in the second, and that gain is counted. One that runs out of steps may have up to 50 meV left. The size correction (after Kumagai and Oba) uses a static permittivity of 8 to 23 by axis.", "O₂ is taken as no richer than at 1000 K and 1 bar, and all else is at 0 K.", "The remaining notes are on the crystal's structure and ground state.", "A real form can lie above another if it is made at high pressure or temperature. DFT can also misrank two forms, as r²SCAN puts rutile above anatase, and hcp Co above bcc.", "The gap in r²SCAN+rVV10 is typically 20 to 30% too narrow, by our tests."], "caution": "Some of these results are doubtful; see the notes after them.", "values": {"host_band_gap_eV": 3.29, "stable_charges": [0, -1], "further_charges_may_be_stable": true, "transition_levels": [{"charges": "0/-1", "above_valence_band_eV": 0.89, "below_conduction_band_eV": 2.4, "kind": "hole localised at the defect"}], "formation_energy_with_fermi_level_at_valence_band_top_eV": {"0": 2.63, "-1": 3.52}, "formation_energy_with_fermi_level_in_mid_gap_eV": 1.88, "growth_for_these_energies": {"favours_the_defect": "most", "chemical_potentials_from_elements_at_0_K_eV": {"Al": -6.03, "Te": 0.0}, "in_equilibrium_with": ["solid Al₂TeO₆ (structure by analogy)"]}, "unpaired_electrons": {"0": 1, "-1": 0}}, "structure": {"cell": {"a": 5.359, "b": 5.61, "c": 12.159}, "sites": [["Te", "8c", 0.0205, 0.123, 0.1177], ["O", "8c", 0.139, 0.1697, 0.9715], ["O", "8c", 0.2137, 0.0808, 0.6666]], "relaxed_in": "r²SCAN+rVV10", "starting_structure": "a measured one from the Crystallography Open Database"}, "ground_state": {"method": "r²SCAN+rVV10", "program": "our DFT code", "energy_above_hull_meV_per_atom": 7, "magnetic_order": "none"}, "notes_on_the_results": {"notes": ["Aligned by the mean electrostatic potential, HSE06's valence-band top lies 0.47 eV below r²SCAN+rVV10's, and its conduction-band bottom 0.28 eV above r²SCAN+rVV10's, whose gap is 2.55 eV with the supercell's settings. These values leave out spin–orbit coupling, which narrows the ground state's gap by 0.07 eV. Unless it is said below, a deep level stays put while those edges move, so its depth changes by that edge's shift.", "At the level (0/−1) the hole is localised on and around one Te (one with 5 O neighbours). Its energy is taken from the orbital that it empties, in the distorted cell with that orbital filled, since r²SCAN would spread it out, and moves with the valence-band top from r²SCAN to HSE06. In our tests holes that spread this far over their neighbours came out 0.2 to 0.3 eV too deep in a cell of the usual size. It isn't known whether the defect can turn positive, since no starting structure put a second hole into the first one's distortion.", "At a charge of −1, it has 4 O at 1.76 to 1.85 Å, where Te had 4 O at 1.91 to 2.15 Å, and lies 0.7 Å off the site. At a charge of 0 the defect has the localised hole. 27% of its orbital is on one Te, with 37% in all on three O and 6% on another Te nearby. The first Te's 5 bonds to O, of 1.91 to 2.20 Å, shorten by between 0.03 and 0.14 Å.", "The following capture's numbers are only for information, and aren't settled, since the carrier is loosely trapped, and in GaN such a one's emission came out 0.8 eV too low. At a charge of 0 the defect can capture an electron from the conduction-band bottom, which frees 2.40 eV. The atoms then move, by 3.1 amu^½ Å in mass-weighted distance, and give 0.92 eV to phonons, so the emission peaks at 1.48 eV. Of that relaxation, 0.24 eV is the correction for the cell's size, mostly for the ions' polarisation beyond it. The motion and its forces are only those within the cell. By the forces that set off that motion, the phonons' mean energy is 64 meV, and so the Huang–Rhys factor is 14. That makes the band 0.57 eV wide at half its height in the cold, and 0.62 eV at 300 K. The two states' parabolas cross 0.60 eV up, which is the classical barrier to capture without light. Any error in HSE06's gap passes into these energies.", "No run was made at a positive charge, since the search stops where PBEsol shows no level of the defect's own for more holes, so such a state isn't ruled out.", "Whether the perfect crystal traps a hole as deeply isn't known.", "Only the nearest neighbours are listed, so longer bonds may be left out. HSE06 often makes so wide a gap too narrow, by a few tenths of an eV or, in the widest, by over 2 eV, so levels may lie further from one edge or both than is given, and one just inside the true gap may be missed. The edges' error also passes into the formation energies of charged states, and of those with a shallow or localised carrier.", "The remaining notes are on the crystal's structure and ground state.", "The crystal lies 7 meV per atom above another structure of this formula, a measured one (COD 1530871) in space group P4_32_12, whose strongest bonds, judged by their lengths, form a three-dimensional network."]}, "run_times": {"this_property": ["Our DFT code, r²SCAN single point, 2 runs (24 atoms): 9 s (24 k-points) and 24 s (100 k-points) on 4 vCPUs (AMD EPYC).", "Our DFT code, r²SCAN single point with band energies (24 atoms, 24 k-points, bands at 70 k-points): 13 s on 16 vCPUs (AMD EPYC).", "Our DFT code, r²SCAN single point with band energies, 2 runs (24 atoms): 12 s (24 k-points, bands at 12 k-points) and 24 s (64 k-points, bands at 4 k-points) on 4 vCPUs (AMD EPYC).", "Our DFT code, HSE06 single point with band energies (24 atoms, 24 k-points, bands at 1 k-point): 91 s on 16 vCPUs (AMD EPYC).", "Our DFT code, r²SCAN DFPT Γ-point phonons, permittivity and Born charges with their ground state (24 atoms, 48 k-points, further k-points of its own for the field's response): 84 s on 16 vCPUs (AMD EPYC).", "pydefect, finite-size charge corrections, 17 runs: 2 to 6 s each on 4 vCPUs (AMD EPYC), summing to 57 s.", "Its runs, timed or not, include those on the perfect crystal, and any on an element, but not those behind its hull of competing phases."]}}